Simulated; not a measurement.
{"formula": "LiRa2AmO6", "space_group": "Fm-3m", "property": "band gap", "method": {"name": "HSE06, without phonons or spin–orbit coupling", "program": "our DFT code", "known_error": "We have no test on such magnets, and in our tests on four magnetic dioxides of actinides HSE06 missed the measured gap by 0.3 eV on average."}, "notes": ["Whether the gap is direct is judged in the zone of the magnetic cell, which is twice as large as the crystal's primitive cell and folds its bands.", "With americium this gap may depend on the code: in our one test, of its diiodide, VASP's was 0.4 eV narrower than our DFT code's.", "Spin–orbit coupling, which is left out, splits a partly filled f shell, and may change this gap markedly.", "The remaining notes are on the crystal's structure and ground state.", "Nearly all the compounds of Am and Ra from which the hull is built are copies of like elements' compounds, so a missing competing phase is likelier than usual.", "A partly filled 5f shell has several states in r²SCAN, and a calculation can end in one that is up to 0.1 eV per atom above the lowest, with another gap and another ranking of the magnetic orders. In our tests against measurement, r²SCAN bound trivalent americium too weakly, by about 0.8 eV for each Am atom, and tetravalent by 0.4. So it can make americium divalent where it really isn't.", "r²SCAN puts the filled 5f levels of americium too high and the empty ones too low, so the real gap may be much wider than r²SCAN's, as it was by 1.5 to 2 eV in our tests of three dioxides.", "r²SCAN can choose the wrong magnetic order, or give one to a crystal that really has none."], "caution": "The crystal's structure or ground state is in some doubt; see the notes after the results.", "structure": {"cell": {"a": 8.498}, "sites": [["Li", "4a", 0, 0, 0], ["Ra", "8c", 0.25, 0.25, 0.25], ["Am", "4b", 0.5, 0.5, 0.5], ["O", "24e", 0.2636, 0, 0]], "relaxed_in": "r²SCAN", "starting_structure": "a guess, made by putting other elements into another crystal's structure, with its cell estimated from like compounds, by learned potentials and a fit to DFT's volumes"}, "values": {"band_gap_eV": 2.09, "gap_type": "indirect", "least_direct_gap_eV": 2.14, "band_gap_with_spin_orbit_eV": null}, "ground_state": {"method": "r²SCAN", "program": "our DFT code", "energy_above_hull_meV_per_atom": 8, "band_gap_eV": 0.5, "band_gap_with_spin_orbit_eV": 1.36, "magnetic_order": "antiferromagnetic"}, "notes_on_the_results": {"notes": ["HSE06's result is from a start with a U on the d or f orbitals (but none in the result), which ends 42 meV per atom below the usual start, with no atom moved.", "HSE06 with spin–orbit coupling isn't set up here for magnets. The change that the coupling makes in r²SCAN would leave a gap of 2.95 eV, but what it does to this partly filled shell there needn't hold in HSE06.", "The remaining notes are on the crystal's structure and ground state.", "The ground state's moments on americium are the spins alone, without the orbital moments that spin–orbit coupling brings. The real moments on americium, and their order, may be quite different, or they may vanish.", "In its magnetic order, a distortion strains the crystal by up to 0.3%, which is averaged out in the structure that is given.", "Spin–orbit coupling takes the ground state's largest spin moment from 2.35 to 0.24 μB."]}, "run_times": {"this_property": ["Our DFT code, HSE06 single point with band energies, 2 runs (20 atoms, 25 k-points, bands at 3 k-points, spin-polarised): 8.0 to 9.8 min each on 32 vCPUs (Intel Xeon).", "Our DFT code, PBEsol+U single point, 2 runs (20 atoms, 16 k-points, spin-polarised): 17 to 42 s each on 4 vCPUs (Intel Xeon).", "Our DFT code, PBEsol+U search for the lowest filling of the orbitals (20 atoms, 16 k-points, spin-polarised, light settings): 8.0 min on 4 vCPUs (Intel Xeon).", "Our DFT code, HSE06 single point (20 atoms, 25 k-points, spin-polarised): 4.8 min on 16 vCPUs (Intel Xeon).", "Together these used 11 vCPU-hours."]}}